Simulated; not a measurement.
{"formula": "Co2MnS4", "space_group": "Fd-3m", "property": "phonon spectrum", "method": {"name": "harmonic phonons by finite displacements in r²SCAN", "program": "The DFT code for the forces and phonopy 4.13 for the interpolation, with our own scripts for the force constants and sums", "known_error": "In our tests of r²SCAN on magnetic insulators, mostly with a U, the highest optical frequency at Γ, without any longitudinal shift, was typically 1% from the measured one and at worst 35% (17 crystals), and the entropy, which lacks the spins' part, up to 22% too low (4)."}, "notes": ["The force constants are from frozen waves at 3 distinct wavevectors, on a superlattice that is at least 13 Å across.", "The LO–TO splitting is from Born charges and ε∞ found by perturbation theory with PBEsol+U, on the crystal as relaxed in PBEsol+U, with a U of 3.32 eV on Co and 3.9 eV on Mn, so the longitudinal modes and the highest frequency are less sure than the rest.", "The sums over the modes are given whether or not the crystal survives to each temperature, and leave out anharmonicity, thermal expansion and the spins' part.", "An instability between the calculated wavevectors could be missed, as could a weak one to a uniform strain.", "The Debye temperature is that of a Debye spectrum with the same mean frequency, and can lie far from the usual one, which rests on the sound waves.", "The dispersion's lines are in the reciprocal axes of the conventional cell, and run from Γ up to the wave that doubles the primitive cell. A point with * is interpolated, which is least sure for the lowest branches, and can make a real mode imaginary. At ζ = 0 the longitudinal modes have their shift for that direction.", "The remaining notes are on the crystal's structure and ground state.", "r²SCAN can choose the wrong magnetic order, or give one to a crystal that really has none."], "caution": "The crystal's structure or ground state is in some doubt; see the notes after the results.", "structure": {"origin_choice": 2, "cell": {"a": 9.64}, "sites": [["Co", "16c", 0, 0, 0], ["Mn", "8b", 0.375, 0.375, 0.375], ["S", "32e", 0.2347, 0.2347, 0.2347]], "relaxed_in": "r²SCAN", "starting_structure": "a guess, made by putting other elements into another crystal's structure, and relaxing or resizing it with learned potentials"}, "values": {"has_imaginary_modes": false, "highest_frequency_cm-1": 408, "optical_frequencies_at_gamma_cm-1": [146, 146, 146, 155, 155, 155, 162, 162, 162, 252, 252, 252, 258, 258, 270, 270, 270, 275, 275, 311, 317, 317, 317, 330, 330, 332, 332, 332, 353, 353, 353, 372, 372, 372, 372, 378, 378, 378, 399], "frequencies_at_zone_boundary_cm-1": {"L": [76, 76, 115, 115, 142, 148, 158, 158, 166, 182, 204, 204, 205, 208, 208, 260, 260, 272, 272, 272, 285, 297, 297, 302, 302, 316, 326, 326, 329, 333, 333, 337, 350, 350, 359, 371, 371, 372, 372, 373, 393, 408], "X": [105, 105, 110, 110, 156, 156, 166, 166, 184, 184, 196, 196, 200, 200, 213, 213, 263, 263, 280, 280, 300, 300, 302, 302, 303, 303, 323, 323, 332, 332, 345, 345, 348, 348, 352, 352, 360, 360, 375, 375, 403, 403]}, "dispersion_cm-1": {"(ζ, 0, 0)": {"ζ = 0": [0, 0, 0, 146, 146, 146, 155, 155, 155, 162, 162, 164, 252, 252, 252, 258, 258, 270, 270, 272, 275, 275, 311, 317, 317, 317, 330, 330, 332, 332, 332, 353, 353, 355, 372, 372, 372, 372, 378, 378, 380, 399], "ζ = 1/2*": [61, 61, 99, 133, 133, 149, 158, 158, 170, 171, 171, 172, 231, 241, 241, 242, 261, 271, 275, 275, 278, 284, 287, 321, 321, 321, 326, 327, 327, 329, 332, 351, 351, 351, 352, 367, 367, 370, 377, 377, 393, 404], "ζ = 1": [105, 105, 110, 110, 156, 156, 166, 166, 184, 184, 196, 196, 200, 200, 213, 213, 263, 263, 280, 280, 300, 300, 302, 302, 303, 303, 323, 323, 332, 332, 345, 345, 348, 348, 352, 352, 360, 360, 375, 375, 403, 403]}, "(ζ, ζ, 0)": {"ζ = 0": [0, 0, 0, 146, 146, 146, 155, 155, 155, 162, 162, 164, 252, 252, 252, 258, 258, 270, 270, 272, 275, 275, 311, 317, 317, 317, 330, 330, 332, 332, 332, 353, 353, 355, 372, 372, 372, 372, 378, 378, 380, 399], "ζ = 1/2*": [74, 87, 117, 120, 148, 150, 152, 163, 167, 170, 172, 200, 205, 237, 239, 240, 247, 269, 273, 276, 283, 290, 295, 305, 319, 319, 326, 326, 330, 331, 332, 343, 350, 351, 354, 363, 369, 372, 373, 374, 396, 406], "ζ = 1": [105, 105, 110, 110, 156, 156, 166, 166, 184, 184, 196, 196, 200, 200, 213, 213, 263, 263, 280, 280, 300, 300, 302, 302, 303, 303, 323, 323, 332, 332, 345, 345, 348, 348, 352, 352, 360, 360, 375, 375, 403, 403]}, "(ζ, ζ, ζ)": {"ζ = 0": [0, 0, 0, 146, 146, 146, 155, 155, 155, 162, 162, 164, 252, 252, 252, 258, 258, 270, 270, 272, 275, 275, 311, 317, 317, 317, 330, 330, 332, 332, 332, 353, 353, 355, 372, 372, 372, 372, 378, 378, 380, 399], "ζ = 1/4*": [47, 47, 93, 133, 133, 148, 154, 160, 160, 170, 174, 174, 236, 236, 249, 261, 261, 261, 271, 271, 281, 281, 294, 319, 319, 324, 324, 325, 328, 333, 333, 348, 352, 352, 357, 371, 371, 376, 376, 376, 388, 404], "ζ = 1/2": [76, 76, 115, 115, 142, 148, 158, 158, 166, 182, 204, 204, 205, 208, 208, 260, 260, 272, 272, 272, 285, 297, 297, 302, 302, 316, 326, 326, 329, 333, 333, 337, 350, 350, 359, 371, 371, 372, 372, 373, 393, 408]}}, "density_of_states": {"bin_width_cm-1": 25, "percent_of_modes": [0, 0, 1, 2, 5, 3, 11, 5, 4, 5, 7, 10, 9, 15, 15, 4, 3]}, "mean_frequency_cm-1": 267, "mean_frequency_by_element_cm-1": {"Co": 252, "Mn": 187, "S": 294}, "debye_temperature_of_the_mean_frequency_K": 512, "widest_gap_cm-1": 0, "zero_point_energy_meV_per_atom": 49.6, "vibrational_free_energy_meV_per_atom": {"50 K": 50, "100 K": 48, "200 K": 38, "298 K": 19, "600 K": -79, "1000 K": -266}, "vibrational_entropy_J_per_K_mol_atoms": {"50 K": 1.0, "100 K": 4.7, "200 K": 14.4, "298 K": 22.4, "600 K": 38.5, "1000 K": 51.0}, "isochoric_heat_capacity_J_per_K_mol_atoms": {"50 K": 2.5, "100 K": 9.3, "200 K": 18.3, "298 K": 21.5, "600 K": 24.0, "1000 K": 24.6}, "isochoric_specific_heat_at_298_K_J_per_g_K": 0.5, "mean_on_site_force_constant_N_per_m": {"Co": 246, "Mn": 135, "S": 176}, "rms_displacement_along_one_axis_at_298_K_Å": {"Co": 0.066, "Mn": 0.081, "S": 0.074}, "rms_displacement_along_one_axis_at_0_K_Å": {"Co": 0.037, "Mn": 0.044, "S": 0.046}}, "ground_state": {"method": "r²SCAN", "program": "dft", "energy_above_hull_meV_per_atom": 11, "magnetic_order": "antiferromagnetic"}, "notes_on_the_results": {"notes": ["The optical frequencies at Γ are without the shift of the longitudinal modes, which takes none above the highest.", "The zone's boundary is listed only where a wave doubles the cell. The softest mode there has 44% of its kinetic energy on S, 39% on Co and 17% on Mn, and moves the atoms mostly across the wavevector.", "The spectrum has no gap wider than 6 cm⁻¹.", "The forces are those of its calculated antiferromagnetic order at 0 K.", "The remaining notes are on the crystal's structure and ground state.", "Without a U, the gap in r²SCAN of a compound with moments on an open d shell can be several times too narrow."]}, "run_times": {"this_property": ["r²SCAN single point (14 atoms, 128 k-points, spin-polarised): 20 s on 4 vCPUs (AMD EPYC).", "r²SCAN single point, 14 runs (spin-polarised): from 23 s (14 atoms, 128 k-points) to 56 s (28 atoms, 64 k-points) on 16 vCPUs (AMD EPYC), summing to 9.8 min.", "PBEsol+U single point, 2 runs (14 atoms, spin-polarised): 9 s (4×4×4 k-mesh) and 15 s (6×6×6 k-mesh) on 4 vCPUs (AMD EPYC).", "PBEsol+U relaxation (14 atoms, 5×5×5 k-mesh, spin-polarised, 4 steps): 17 s on 4 vCPUs (AMD EPYC).", "PBEsol+U single point with band energies, 2 runs (14 atoms, 6×6×6 k-mesh, spin-polarised): 18 s (bands at 10 k-points) and 21 s (bands at 30 k-points) on 4 vCPUs (AMD EPYC).", "PBEsol+U DFPT permittivity and Born charges with their ground state (14 atoms, 5×5×5 k-mesh, further k-points of its own for the field's response, spin-polarised): 40 s on 16 vCPUs (AMD EPYC).", "phonopy, phonon spectrum and thermal properties from given force constants (14 atoms): 3 s on 4 vCPUs (AMD EPYC).", "phonopy, phonon density of states from given force constants (14 atoms): 3 s on 4 vCPUs (AMD EPYC).", "phonopy, phonon dispersion from given force constants (14 atoms): 2 s on 4 vCPUs (AMD EPYC).", "Together these used 2.9 vCPU-hours."]}}